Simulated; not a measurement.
{"what": "The passage of one Rh atom through monolayer 1H-MoSe₂ with two neighbouring empty Se columns.", "series": ["Metals through monolayer 1H-MoSe₂ with two neighbouring empty Se columns (the metal changes)", "Rh through openings in monolayer 1H-MoSe₂ (the opening changes)"], "method": "Plane-wave PAW DFT in our DFT code, with a smooth cutoff about 450 eV, Gaussian smearing of 0.01 eV, a dipole correction and a search for lower electronic states at each minimum and top. Structures, and every value that names no other method, are from r²SCAN+rVV10 on Γ alone, at its own lattice constant. The values of HSE06+rVV10, rev-vdW-DF2, RPBE are single points at those structures, and not their own minima or saddles. HSE06's rVV10 has our DFT code's own fitted damping. RPBE has no dispersion. Each value under energies includes the change that r²SCAN+rVV10 gave on a Γ-centred 3×3 k-mesh. The periodic cell is neutral, with one guest, and the sheet free-standing, with no substrate, metal film or field. Energies are static, with no zero-point or thermal terms, and with collinear spin and no spin–orbit coupling.", "search": "The learned potential PET-MAD-S 1.6 proposed the structures: it dropped the atom on up to ten spots of each face (or of one, where they're alike) and put it at 16 random places in the sheet, all within 3.1 Å of the defect's middle, and relaxed 15 ways through, of which 1 had its minima relaxed in DFT. The minima and tops given here were then relaxed in r²SCAN+rVV10, with every atom free and the cell fixed, the tops by a climbing elastic band. The atom was also dropped into the widest channel in r²SCAN+rVV10 itself. The path is the lowest over all those hops, which may be joined through copies by symmetry. Hops that looked far lower than the highest weren't climbed. No path was tried on which the atom stays behind in place of one of the sheet's, so a lower route may exist. The landings and the path were chosen on the coarser k-mesh. In choosing the deepest minimum, one more within 0.15 eV of the lowest was also compared on the finer one.", "lab_check": "The barriers are unchecked, as we found no measured one for a metal's passage through a known opening. Against related measurements, mostly on supported sheets or bulk crystals, r²SCAN+rVV10 missed two of our marks. Taking a top under the free atom's energy plus 0.3 eV as passable, it gave 4 of 5 reported outcomes (3 of them inferred with DFT's help), but not the only one that was blocked, Au at bilayer silica. For K on graphene it gave a binding 46% (0.46 eV) stronger, and a height just over 7% lower, than those on graphite, against marks of 25% and 7%. It met our marks on 6 bond lengths in graphene's holes (1.2% off on average; 4 are EXAFS fits of N-doped carbon powders) and on adatoms' sites and magnetism (5 of 6 right, but not Co's site).", "known_errors": "The search can miss a lower path or minimum. A second one, with other random starts and twice the effort, moved 5 of 58 random cases' barriers by over 0.1 eV: one down by 0.4 eV (53%), and four up by 8 to 14%. Another learned potential led DFT to a barrier over 0.1 eV lower in 2 of 27 (by 4 to 5%), and to such a deeper minimum in 1 of 28 (by 7% of its binding). Cells about twice as large moved 10 barriers by 0.05 eV on average (1.5% of their mean, but 45% of the smallest), and their binding energies by up to 7%, though the cases that depend most on the k-mesh weren't among them. In 4 cases VASP, on the same structures, differed by up to 0.02 eV in the barrier (at most 8%) and up to 0.13 eV in the binding energy (29% of that one).", "definitions": "A minimum counts if the guest has pulled none of the sheet's atoms from its place and lies within 3.9 Å of the defect's axis, or else only where no other was found. A landing is the lowest such one that an atom dropped from that side relaxed into, which can lie within the sheet, or at which the proposed paths stopped at over 2.2 Å from the middle on that side, if the way from there has the same top. A barrier is the path's top over that landing, so it leaves out the energy to get away again afterwards. The binding energy is the free atom's and the empty sheet's, less that of the deepest minimum that counts, which needn't lie on the path. A height is over the sheet's middle plane, as that lies about the atom. The solid metal is fcc Rh.", "empty_sheet": {"cell": "Mo27Se50", "unstrained_lattice_constant_A": 3.304, "faces_are_alike": true, "widest_straight_channel_radius_to_the_nuclei_A": 2.0, "cell_moment_muB": {"r²SCAN+rVV10": 0.0, "HSE06+rVV10": 0.0, "rev-vdW-DF2": 0.0, "RPBE": 0.0}, "highest_filled_and_lowest_empty_level_from_the_upper_vacuum_eV": {"r²SCAN+rVV10": [-5.41, -4.77], "HSE06+rVV10": [-5.7, -4.52]}, "about": "This is the lowest form that was found from starts near the plain cut. One whose atoms have hopped to other sites could be lower.", "largest_move_as_the_opening_relaxed_A": 1.86}, "free_atom_moment_muB": {"r²SCAN+rVV10": 3.0, "HSE06+rVV10": 3.0, "rev-vdW-DF2": 3.0, "RPBE": 3.0}, "outcome": "In r²SCAN+rVV10 the opening holds the atom 2.7 eV more tightly than the perfect sheet does, so getting away costs more than passing.", "energies": {"barrier_from_above_eV": {"r²SCAN+rVV10": 0.36, "HSE06+rVV10": 0.32, "rev-vdW-DF2": 0.26, "RPBE": 0.36}, "binding_energy_eV": {"r²SCAN+rVV10": 5.42, "HSE06+rVV10": 4.99, "rev-vdW-DF2": 5.71, "RPBE": 4.52}, "top_over_the_free_atom_eV": {"r²SCAN+rVV10": -5.05, "HSE06+rVV10": -4.66, "rev-vdW-DF2": -5.45, "RPBE": -4.16}, "deepest_minimum_over_the_solid_metal_eV": {"r²SCAN+rVV10": 0.37}, "top_over_the_solid_metal_eV": {"r²SCAN+rVV10": 0.74}, "deepest_minimum_over_an_adatom_on_the_perfect_sheet_eV": {"r²SCAN+rVV10": -2.72, "HSE06+rVV10": -2.56, "rev-vdW-DF2": -2.71, "RPBE": -2.41}, "top_over_an_adatom_on_the_perfect_sheet_eV": {"r²SCAN+rVV10": -2.36, "HSE06+rVV10": -2.24, "rev-vdW-DF2": -2.44, "RPBE": -2.05}}, "agreement": {"barrier_from_above": "The 4 functionals span 0.10 eV (28% of r²SCAN+rVV10's value), and agree on the sign.", "binding_energy": "The 4 functionals span 1.19 eV (22% of r²SCAN+rVV10's value), and agree on the sign.", "top_over_the_free_atom": "The 4 functionals span 1.29 eV (26% of r²SCAN+rVV10's value), and agree on the sign."}, "rates": {"about": "log₁₀ of the passages a second of an atom at the upper landing, by Arrhenius's law with an assumed, and not calculated, attempt frequency of 10¹³ per second. It leaves out getting away on the far side, and the atom's leaving by easier ways.", "at_100_C": {"r²SCAN+rVV10": 8.1, "HSE06+rVV10": 8.7, "rev-vdW-DF2": 9.5, "RPBE": 8.1, "spread_in_decades": 1.4}, "at_400_C": {"r²SCAN+rVV10": 10.3, "HSE06+rVV10": 10.6, "rev-vdW-DF2": 11.1, "RPBE": 10.3, "spread_in_decades": 0.7}}, "landing_from_above": {"height_A": 1.28, "nearest_neighbours_A": {"Mo": [2.35, 2.5, 3.08], "Se": [2.54, 2.56, 2.59]}, "guest_hirshfeld_moment_muB": 0.23, "guest_bader_charge_e": -0.23, "largest_move_of_a_sheet_atom_A": 0.21, "cell_moment_muB": {"r²SCAN+rVV10": 1.0, "HSE06+rVV10": 1.0, "rev-vdW-DF2": 1.0, "RPBE": 1.0}, "highest_filled_and_lowest_empty_level_from_the_upper_vacuum_eV": {"r²SCAN+rVV10": [-5.3, -4.89], "HSE06+rVV10": [-5.6, -4.74]}}, "top_of_the_path": {"height_A": 0.58, "nearest_neighbours_A": {"Mo": [2.2, 2.6, 2.64], "Se": [2.62]}, "guest_hirshfeld_moment_muB": 0.15, "guest_bader_charge_e": -0.17, "largest_move_of_a_sheet_atom_A": 0.38, "cell_moment_muB": {"r²SCAN+rVV10": 1.0, "HSE06+rVV10": 1.0, "rev-vdW-DF2": 1.0, "RPBE": 1.0}, "highest_filled_and_lowest_empty_level_from_the_upper_vacuum_eV": {"r²SCAN+rVV10": [-5.22, -4.94], "HSE06+rVV10": [-5.51, -4.86]}, "energy_of_bending_the_sheet_alone_eV": 0.4}, "path": {"about": "From above to below, in r²SCAN+rVV10, without the finer mesh. Energies count from the landing from above, and the images' include the smearing's entropy.", "steps": [{"minimum_eV": 0.0, "height_A": 1.28, "nearest_neighbours_A": {"Mo": [2.35, 2.5, 3.08], "Se": [2.54, 2.56, 2.59]}}, {"hop": "climbed", "top_eV": 0.35, "images_height_A": [1.28, 1.2, 0.99, 0.58, 0.0], "images_eV": [0.0, 0.12, 0.28, 0.35, 0.09], "images_cell_moment_muB": [1.0, 1.0, 1.0, 1.0, 1.0]}, {"minimum_eV": 0.09, "height_A": 0.0, "nearest_neighbours_A": {"Mo": [2.2, 2.51, 2.65], "Se": [2.62, 2.62]}}, {"hop": "a copy of another by symmetry", "top_eV": 0.35, "images_height_A": [-0.0, -0.58, -0.99, -1.2, -1.28], "images_eV": [0.09, 0.35, 0.28, 0.12, 0.0], "images_cell_moment_muB": [1.0, 1.0, 1.0, 1.0, 1.0]}, {"minimum_eV": 0.0, "height_A": -1.28, "nearest_neighbours_A": {"Mo": [2.35, 2.5, 3.08], "Se": [2.54, 2.56, 2.59]}}], "crosses_this_far_from_the_axis_A": 2.9}, "structures": {"about": "Cartesian positions in Å, from r²SCAN+rVV10, of the guest and of 24 of the sheet's atoms about its way.", "cell": [[14.866, 8.583, 0.0], [-14.866, 8.583, 0.0], [0.0, 0.0, 17.0]], "empty": ["Mo 4.09 -3.28 0.00", "Mo 2.14 -0.85 0.00", "Se 3.93 -1.35 1.68", "Se 3.93 -1.35 -1.68", "Mo 5.65 -0.39 0.00", "Mo -0.38 -0.86 0.00", "Mo -2.23 2.57 0.00", "Se -2.41 4.35 1.70", "Se -2.41 4.35 -1.70", "Mo 0.11 2.32 0.00", "Se 0.83 0.56 1.72", "Se 0.83 0.56 -1.72", "Mo -0.78 5.26 0.00", "Se 0.81 4.11 1.64", "Se 0.81 4.11 -1.64", "Mo 4.16 2.47 0.00", "Se 5.73 1.48 1.66", "Se 5.73 1.48 -1.66", "Mo 2.55 5.16 0.00", "Se 4.18 4.30 1.67", "Se 4.18 4.30 -1.67", "Mo 0.88 -3.24 0.00", "Se -2.21 -1.35 1.67", "Se -2.21 -1.35 -1.67"], "landing_from_above": ["Rh 3.21 0.90 1.31", "Mo 4.07 -3.33 -0.03", "Mo 2.15 -0.90 -0.06", "Se 3.98 -1.50 1.72", "Se 3.97 -1.39 -1.69", "Mo 5.69 -0.47 0.08", "Mo -0.36 -0.89 -0.01", "Mo -2.21 2.56 -0.02", "Se -2.39 4.34 1.69", "Se -2.40 4.35 -1.71", "Mo 0.12 2.29 -0.02", "Se 0.74 0.61 1.79", "Se 0.81 0.50 -1.75", "Mo -0.77 5.25 -0.01", "Se 0.85 4.11 1.61", "Se 0.87 4.11 -1.62", "Mo 4.16 2.66 0.07", "Se 5.70 1.48 1.76", "Se 5.68 1.49 -1.57", "Mo 2.58 5.23 0.01", "Se 4.20 4.45 1.73", "Se 4.17 4.38 -1.74", "Mo 0.85 -3.28 -0.01", "Se -2.21 -1.36 1.66", "Se -2.21 -1.38 -1.67"], "top_of_the_path": ["Rh 2.47 1.64 0.60", "Mo 4.06 -3.25 0.01", "Mo 2.06 -0.85 -0.01", "Se 3.90 -1.28 1.67", "Se 3.92 -1.29 -1.65", "Mo 5.69 -0.37 0.04", "Mo -0.47 -0.94 -0.04", "Mo -2.32 2.57 -0.03", "Se -2.41 4.34 1.70", "Se -2.42 4.38 -1.71", "Mo -0.03 2.22 -0.03", "Se 0.48 0.45 1.82", "Se 0.65 0.48 -1.78", "Mo -0.76 5.21 0.00", "Se 0.89 3.99 1.61", "Se 0.85 4.06 -1.60", "Mo 4.37 2.64 0.11", "Se 5.87 1.50 1.74", "Se 5.79 1.50 -1.63", "Mo 2.60 5.18 0.03", "Se 4.26 4.44 1.78", "Se 4.22 4.35 -1.69", "Mo 0.84 -3.28 -0.01", "Se -2.29 -1.42 1.64", "Se -2.28 -1.42 -1.72"]}, "run_times": ["relaxation with r²SCAN+rVV10 in our DFT code (3 atoms): 7 s on 8 vCPUs (AMD EPYC).", "starting structures, relaxed by the learned potential PET-MAD-S 1.6 (77 atoms): 75 s on 4 vCPUs (AMD EPYC).", "r²SCAN+rVV10 relaxations in our DFT code, with searches for lower electronic states, 26 runs (77 to 78 atoms): 185 to 1,373 s each on 16 vCPUs (AMD EPYC).", "a search for resting places and paths, by the learned potential PET-MAD-S 1.6 (78 atoms): 1,664 s on 8 vCPUs (AMD EPYC).", "r²SCAN+rVV10 climbing elastic band in our DFT code, with a search for lower electronic states at its top (78 atoms): 1,732 s on 16 vCPUs (AMD EPYC).", "single points in our DFT code, with searches for lower electronic states, by r²SCAN+rVV10, rev-vdW-DF2, RPBE, 5 runs (1 to 78 atoms): 60 to 1,590 s each on 16 vCPUs (AMD EPYC, Intel Xeon 6975P-C).", "HSE06+rVV10 single point in our DFT code, started from r²SCAN+rVV10's, with searches for lower electronic states, 4 runs (1 to 78 atoms): 14 to 102 s each on one H200.", "single points in our DFT code, with searches for lower electronic states, by r²SCAN+rVV10 (77 atoms): 495 s on 16 vCPUs (AMD EPYC).", "r²SCAN+rVV10 relaxation of the solid metal in our DFT code (1 atoms): 10 s on 8 vCPUs (AMD EPYC)."]}